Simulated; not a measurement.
{"formula": "YPdTeO6", "space_group": "P-31c", "property": "Bader charges", "method": {"name": "r²SCAN, with Bader's analysis of the density", "program": "our DFT code", "known_error": "In our tests on over 100 crystals, our DFT code's and VASP's mean charges of an element differed by 0.01 e in the median, and by about 0.3 e at most, in perchlorates, where our DFT code's match a calculation with all the electrons."}, "notes": ["Sites are numbered by element in the order of the structure's list, and are given only where an element's atoms differ by 0.05 e or more.", "A range is over the atoms of one site, which the magnetic order or its distortion makes unlike.", "A Bader charge is not an oxidation state: in a salt it's usually smaller, and in an alloy it also counts how the atoms share the space.", "Our own script averages the atoms' charges, and gives any maximum of the density on a bond between two like atoms of a non-metal or metalloid to those atoms.", "The values leave out spin–orbit coupling.", "The remaining notes are on the crystal's structure and ground state.", "r²SCAN can choose the wrong magnetic order, or give one to a crystal that really has none."], "caution": "The crystal's structure or ground state is in some doubt; see the notes after the results.", "structure": {"cell": {"a": 5.25, "c": 9.664}, "sites": [["Y", "2b", 0, 0, 0], ["Pd", "2c", "1/3", "2/3", 0.25], ["Te", "2d", "2/3", "1/3", 0.25], ["O", "12i", 0.024, 0.3674, 0.6377]], "relaxed_in": "r²SCAN", "starting_structure": "a calculated one from the Alexandria database"}, "values": {"mean_charges_e": {"Y": 2.35, "Pd": 1.32, "Te": 3.43, "O": -1.18}, "charges_of_unlike_sites_e": {"O": {"from": -1.21, "to": -1.15}}, "mean_basin_volumes_Å3": {"Y": 12.9, "Pd": 12.5, "Te": 8.4, "O": 13.6}}, "ground_state": {"method": "r²SCAN", "program": "our DFT code", "energy_above_hull_meV_per_atom": 16, "magnetic_order": "antiferromagnetic"}, "notes_on_the_results": {"notes": ["The remaining notes are on the crystal's structure and ground state.", "A distortion to a lower symmetry strains the crystal by up to 1.9% and shifts atoms by up to 0.07 Å, which is averaged out in the structure that is given.", "Without a U, the gap in r²SCAN of a compound with moments on an open d shell can be several times too narrow."]}, "run_times": {"this_property": ["Our DFT code, r²SCAN single point with Bader charges (18 atoms, 160 k-points, spin-polarised): 42 s on 16 vCPUs (AMD EPYC)."]}}